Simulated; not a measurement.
{"formula": "La4FeSb2S10", "space_group": "Pbcm", "property": "Mössbauer parameters", "of": {"nucleus": "121Sb"}, "method": {"name": "r²SCAN", "program": "dft", "known_error": "In our tests its isomer shifts missed 16 measured ones by 0.5 mm/s on average, and its quadrupole couplings missed 83 measured ones of various elements, three of them Sb's, by 10% in the median."}, "notes": ["The parameters are for atoms at rest. Velocities are for the γ ray of 37.13 keV. The coupling is eQVzz, for the ground level's tabulated quadrupole moment Q of −543 mb (Stone, IAEA, INDC(NDS)-0833, 2021). A site's number counts its element's sites in the structure's order.", "The hyperfine field rests on the calculated magnetic order, leaves out its orbital and dipolar parts, and isn't given as a value. At Sb in Pd₂MnSb it was 15% too large (Phys. Rev. C 13, OSTI 7362589).", "The isomer shift is against InSb, from the density at the nucleus by a straight line that is fitted to the measured shifts of 16 sites. In our tests that line put InSb itself at +0.47 mm/s, and not at zero. How well it ranks similar crystals hasn't been tested.", "Spin–orbit coupling is left out, which can move the gradients at and beside Sb. In our tests it moved some heavy elements' by next to nothing, and Bi's in Bi₂Se₃ by over half.", "The gradients are those of the magnetic state, whose order, uneven filling of the orbitals or slight distortion can give a site a gradient or an asymmetry that the structure's symmetry forbids.", "The remaining notes are on the crystal's structure and ground state.", "r²SCAN can choose the wrong magnetic order, or give one to a crystal that really has none."], "caution": "The crystal's structure or ground state is in some doubt; see the notes after the results.", "values": {"sites": {"Sb1": {"isomer_shift_mm_per_s": -4.33, "quadrupole_coupling_mm_per_s": 11.47, "Vzz_1e21_V_per_m2": -26.2, "asymmetry": 0.63, "Vzz_axis": "at 54° to its shortest bond (to S)", "contact_hyperfine_field_T": null}, "Sb2": {"isomer_shift_mm_per_s": -4.23, "quadrupole_coupling_mm_per_s": 11.36, "Vzz_1e21_V_per_m2": -25.9, "asymmetry": 0.55, "Vzz_axis": "at 52° to its shortest bond (to S)", "contact_hyperfine_field_T": null}}, "mean_isomer_shift_mm_per_s": -4.28}, "structure": {"cell": {"a": 15.109, "b": 7.679, "c": 13.352}, "sites": [["La", "4c", 0.1245, 0.25, 0], ["La", "4c", 0.6256, 0.25, 0], ["La", "4d", 0.1907, 0.618, 0.25], ["La", "4d", 0.4376, 0.3773, 0.25], ["Fe", "4c", 0.3767, 0.25, 0], ["Sb", "4d", 0.0366, 0.9566, 0.25], ["Sb", "4d", 0.2841, 0.0455, 0.25], ["S", "4d", 0.1265, 0.2354, 0.25], ["S", "4d", 0.3739, 0.7598, 0.25], ["S", "8e", 0.0441, 0.5744, 0.1049], ["S", "8e", 0.2088, 0.588, 0.605], ["S", "8e", 0.2914, 0.0768, 0.6012], ["S", "8e", 0.4639, 0.0884, 0.1045]], "relaxed_in": "r²SCAN", "starting_structure": "a measured one from the Crystallography Open Database"}, "ground_state": {"method": "r²SCAN", "program": "dft", "energy_above_hull_meV_per_atom": 0, "magnetic_order": "antiferromagnetic"}, "notes_on_the_results": {"notes": ["At Sb1 the calculation gives a contact hyperfine field of size 1.2 T.", "At Sb2 the calculation gives a contact hyperfine field of size 4.3 T.", "By Löwdin's projections, Sb1's valence shell holds 1.75 s and 2.43 p electrons, of which the p orbital along the axis of Vzz holds 0.97 electrons, and the two across it 0.73 each on average; Sb2's valence shell holds 1.74 s and 2.44 p electrons, of which the p orbital along the axis of Vzz holds 0.97 electrons, and the two across it 0.74 each on average. These counts move charge from anions to cations, so they compare only between sites with like neighbours, and to about 0.03 electron. In our tests such counts followed large changes of a gradient, but not always those of about 10%. In a few test crystals an s electron was worth about −19 mm/s of shift, and a p electron +1.", "The remaining notes are on the crystal's structure and ground state.", "The ground state's band edges weren't searched for again with spin–orbit coupling, so its gap with that may be too wide.", "Without a U, the gap in r²SCAN of a compound with moments on an open d shell can be several times too narrow."]}, "run_times": {"this_property": ["r²SCAN single point with electric field gradients (68 atoms, 45 k-points, spin-polarised): 13 min on 16 vCPUs (AMD EPYC).", "r²SCAN single point (68 atoms, 45 k-points, spin-polarised): 15 min on 16 vCPUs (AMD EPYC).", "Together these used 7.3 vCPU-hours."]}}